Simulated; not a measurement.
{"formula": "FeRuIr2", "space_group": "I4/mmm", "property": "plasma frequency and Fermi velocity", "method": {"name": "r²SCAN", "program": "The DFT code and BoltzTraP2 26.3.1", "known_error": "In our tests on 28 metals, its plasma frequencies missed the measured ones by 13% in the median and were mostly too high, most of all in the magnets Fe and FeSn, at 1.7 and 2.6 times the measured."}, "notes": ["BoltzTraP2 interpolated the bands from 5670 irreducible k-points. The sums over the Fermi surface are at 300 K, without spin–orbit coupling, averaged over magnetic domains. The plasma frequency is Drude's, unscreened. All electrons are taken to have one mean free path λ, which isn't calculated. Correlations that make electrons heavier are left out.", "These are the figures of the magnetic order that is given, and can change much with that order.", "The remaining notes are on the crystal's structure and ground state.", "r²SCAN puts the magnetic metals Cr, Fe and Co too low in energy beside many of their compounds, so one that has been made can seem unstable, most of all where that element is among its competing phases.", "r²SCAN can give a metal moments that are too large, or that the real one lacks, and can choose the wrong order."], "caution": "The crystal's structure or ground state is in some doubt; see the notes after the results.", "values": {"plasma_frequency_eV": 3.44, "rms_fermi_velocity_1e5_m_per_s": 2.66, "resistivity_times_mean_free_path_1e-16_ohm_m2": 12.3, "lowest_plasma_frequency_eV": 3.18, "highest_plasma_frequency_eV": 3.56, "resistivity_times_mean_free_path_along_best_axis_1e-16_ohm_m2": 11.8, "resistivity_times_mean_free_path_along_worst_axis_1e-16_ohm_m2": 13.4}, "structure": {"cell": {"a": 3.776, "c": 7.615}, "sites": [["Fe", "2a", 0, 0, 0], ["Ru", "2b", 0, 0, 0.5], ["Ir", "4d", 0, 0.5, 0.25]], "relaxed_in": "r²SCAN", "starting_structure": "a calculated one from the Alexandria database"}, "ground_state": {"method": "r²SCAN", "program": "dft", "energy_above_hull_meV_per_atom": 71, "magnetic_order": "antiferromagnetic"}, "notes_on_the_results": {"notes": ["The plasma frequency is 3.56 eV in the ab plane and 3.18 along c, with a root mean square of 3.44. On their own k-mesh, these sums have 0.87 states per eV and atom at the Fermi level.", "The resistivity times λ is 11.8 × 10⁻¹⁶ Ω m² in the ab plane and 13.4 along c, with a harmonic mean of 12.3.", "The remaining notes are on the crystal's structure and ground state.", "A non-collinear magnetic order, of which none was calculated, is likely to be lower."]}, "run_times": {"this_property": ["r²SCAN single point with band energies, 31 runs (16 atoms, 1,200 k-points, spin-polarised): from 94 s (bands at 350 k-points) to 6.2 min (bands at 354 k-points) on 16 vCPUs, summing to 2.0 h.", "BoltzTraP2, band interpolation and Boltzmann transport, 4 runs (16 atoms): from 5 s (26 bands, 111 irreducible k-points) to 23 s (28 bands, 2,100 irreducible k-points) on 4 vCPUs (AMD EPYC), summing to 44 s.", "BoltzTraP2, band interpolation and Boltzmann transport (16 atoms, 28 bands, 5,670 irreducible k-points): 2.0 min on 32 vCPUs (AMD EPYC).", "Together these used 33 vCPU-hours."]}}